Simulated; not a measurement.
{"formula": "Ni3Cu", "space_group": "P4/mmm", "property": "surface energy and work function", "of": {"face": "(1 0 0)", "termination": "half a plane of Ni, with NiCu at 1.24 Å beneath it as cut"}, "method": {"name": "r²SCAN on a slab", "program": "dft", "known_error": "In our r²SCAN tests on four faces of Fe and Ni, work functions were 0.25 to 1.0 eV too low, and Fe's mean surface energy matched measurement; other magnets' are untested."}, "notes": ["The slab was started in the crystal's magnetic order, and no other was tried at the face.", "The surface stress is rough: in our test on one face of a metal, it went from 0.8 to 1.9 N/m with the mesh and the thickness.", "The moments are sizes, for each element's outermost atoms, however deep those lie. Each is within a sphere whose radius is about 0.4 of its atom's shortest bond, so a change in that bond at the face changes the value by that alone.", "The cut leaves half of one plane on each side, and a face that ends in a whole plane can have very different values.", "The cut breaks 40.4 Ni–Ni (2.44 to 2.47 Å), 23.1 Ni–Cu (2.51 Å) and 5.8 Cu–Cu (2.47 Å) bonds per nm², for the two new faces together.", "The slab is bare and stoichiometric. A learned potential (PET-OMat) chose its cut and starting positions, from which r²SCAN relaxed it. A reconstruction may have been missed, and no other thickness was tried.", "The remaining notes are on the crystal's structure and ground state.", "r²SCAN can give a metal moments that are too large, or that the real one lacks, and can choose the wrong order."], "caution": "The crystal's structure or ground state is in some doubt; see the notes after the results.", "structure": {"cell": {"a": 2.475, "c": 7.004}, "sites": [["Ni", "1a", 0, 0, 0], ["Ni", "2h", 0.5, 0.5, 0.2427], ["Cu", "1b", 0, 0, 0.5]], "relaxed_in": "r²SCAN", "starting_structure": "a calculated one from the Alexandria database", "slab": {"atoms": 40, "thickness_A": 12.4, "surface_cell": {"a": 2.47, "b": 14.01, "gamma": 90.0}}}, "values": {"surface_energy_J_per_m2": 2.37, "work_function_eV": 4.43, "tensile_surface_stress_averaged_over_directions_N_per_m": 2.0, "outer_atoms_move_out_from_slab_middle_A": {"Ni": -0.15}, "moment_within_spheres_of_topmost_atoms_μB": {"Ni": 0.79}, "their_moment_within_spheres_in_the_crystal_μB": {"Ni": 0.68}}, "ground_state": {"method": "r²SCAN", "program": "dft", "energy_above_hull_meV_per_atom": 32, "magnetic_order": "antiferromagnetic", "kind_of_order_is_decided_in_this_method": false}, "notes_on_the_results": {"notes": ["Another cut of this face gives 2.38 J/m², as the mean of its two sides.", "Another cut of this face gives 2.39 J/m².", "The remaining notes are on the crystal's structure and ground state.", "Another structure of this formula, one from Alexandria in space group R-3m, lies 6 meV per atom below the crystal.", "The magnetic order is undecided, since the lowest states are too close to rank with confidence."]}, "run_times": {"this_property": ["The learned potential PET-OMat, first guess at the structure, which DFT may not use (8 atoms): 9 s on 4 vCPUs (AMD EPYC).", "The learned potential PET-OMat, screening and relaxations of candidate slabs, 3 runs (at most 96 atoms): from 21 s (1 face) to 73 s (14 faces) on 16 vCPUs, summing to 2.1 min.", "r²SCAN relaxation in a fixed cell, 5 runs (spin-polarised, cell with vacuum): from 19 s (8 atoms, 225 k-points, 4 steps) to 7.0 min (40 atoms, 45 k-points, 5 steps) on 16 vCPUs (AMD EPYC), summing to 14 min.", "r²SCAN single point, 7 runs (spin-polarised): from 23 s (8 atoms, 2,420 k-points) to 5.7 min (40 atoms, 88 k-points, cell with vacuum) on 16 vCPUs (AMD EPYC), summing to 21 min.", "r²SCAN single point (8 atoms, 484 k-points, spin-polarised, cell with vacuum): 43 s on 4 vCPUs (AMD EPYC).", "Together these used 10 vCPU-hours.", "These runs were for 5 cuts of its faces together."]}}